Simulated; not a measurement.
{"formula": "C18H42N4O4", "space_group": "P-1", "property": "spin–orbit splittings at the band edges", "method": {"name": "r²SCAN with spin–orbit coupling", "program": "dft", "known_error": "In our tests on 11 semiconductors with no atom heavier than tellurium, r²SCAN's split-off energies were typically 5% under the measured ones (in Carrier and Wei, arXiv:cond-mat/0403409), while its gaps are usually too narrow, and its spin splittings have had only one test against measurement (Sakano et al., arXiv:1205.3005)."}, "notes": ["The bands, and so the gap, were made self-consistent with spin–orbit coupling, with no atom moved.", "The crystal has an inversion, which with time reversal keeps every level twofold, so no band's spins are split.", "Coordinates of k are in the reciprocal axes of the conventional cell.", "The remaining notes are on the crystal's structure and ground state.", "In a crystal of molecules, the gap in r²SCAN+rVV10 was typically 35 to 45% narrower than by G₀W₀ in our tests."], "structure": {"cell": {"a": 5.106, "b": 7.295, "c": 14.645, "alpha": 105, "beta": 93.25, "gamma": 104.41}, "sites": [["C", "2i", -0.0034, 0.1119, 0.2813], ["C", "2i", 0.0687, 0.2502, 0.2189], ["C", "2i", 0.1656, 0.669, 0.8036], ["C", "2i", 0.1525, 0.8822, 0.3623], ["C", "2i", 0.2266, 0.024, 0.3018], ["C", "2i", 0.3084, 0.6563, 0.4462], ["C", "2i", 0.3829, 0.7963, 0.3848], ["C", "2i", 0.4627, 0.4305, 0.5309], ["C", "2i", 0.4738, 0.7709, 0.065], ["H", "2i", 0.0278, 0.2378, 0.6747], ["H", "2i", 0.058, 0.8088, 0.6512], ["H", "2i", 0.0913, 0.9583, 0.4292], ["H", "2i", 0.1256, 0.1712, 0.152], ["H", "2i", 0.1264, 0.5365, 0.4106], ["H", "2i", 0.1367, 0.6425, 0.9322], ["H", "2i", 0.1862, 1.0077, 0.7535], ["H", "2i", 0.112, 0.1825, 0.943], ["H", "2i", 0.2112, 0.5748, 0.7387], ["H", "2i", 0.2472, 0.3734, 0.2541], ["H", "2i", 0.2496, 0.7349, 0.5131], ["H", "2i", 0.2816, 0.9464, 0.2341], ["H", "2i", 0.2782, 0.0416, 0.9937], ["H", "2i", 0.2806, 0.3107, 0.4955], ["H", "2i", 0.2735, 0.5734, 0.1286], ["H", "2i", 0.3504, 0.7901, 0.8343], ["H", "2i", 0.4092, 0.143, 0.3377], ["H", "2i", 0.3785, 0.4147, 0.8745], ["H", "2i", 0.4043, 0.51, 0.5977], ["H", "2i", 0.4432, 0.7195, 0.3179], ["H", "2i", 0.4365, 0.0833, 0.5789], ["O", "2i", 0.1036, 0.55, 0.8679], ["O", "2i", 0.262, 0.8181, 0.0415], ["N", "2i", 0.2866, 0.151, 0.9617], ["N", "2i", 0.462, 0.6422, 0.1165]], "relaxed_in": "r²SCAN+rVV10", "starting_structure": "a measured one from the Crystallography Open Database"}, "values": {"r²SCAN_gap_without_the_coupling_eV": 6.08, "r²SCAN_gap_with_the_coupling_eV": 6.08, "valence_top_at": "near k = (0.37, 0.37, −0.42)", "conduction_bottom_at": "near k = (−0.02, 0.17, 0.31)", "valence_spin_splitting_meV": 0, "valence_spin_splitting_coefficient_α_eV_Å": 0, "conduction_spin_splitting_meV": 0, "conduction_spin_splitting_coefficient_α_eV_Å": 0}, "ground_state": {"method": "r²SCAN+rVV10", "program": "dft", "energy_above_hull_meV_per_atom": 53, "magnetic_order": "none"}, "notes_on_the_results": {"notes": ["Without the coupling, neither edge is a threefold level that lies clear of the other bands, so no split-off energy is given.", "The remaining notes are on the crystal's structure and ground state.", "Its volume ends 8% smaller than in the measured structure from which it began. The calculation leaves out thermal and zero-point expansion."]}, "run_times": {"this_property": ["r²SCAN single point, 2 runs (68 atoms): 6 s (24 k-points) and 10 s (96 k-points) on 16 vCPUs (AMD EPYC).", "r²SCAN single point with band energies, 3 runs (68 atoms, 24 k-points): from 14 s (bands at 15 k-points) to 29 s (bands at 45 k-points) on 16 vCPUs, summing to 64 s.", "r²SCAN+SOC single point with band energies (68 atoms, 24 k-points, with a search for the band edges over many further k-points): 19 s on 16 vCPUs (AMD EPYC).", "Together these used 26 vCPU-minutes."]}}